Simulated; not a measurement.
{"formula": "MgPdAuIn", "space_group": "F-43m", "property": "Bader charges", "method": {"name": "r²SCAN, with Bader's analysis of the density", "program": "our DFT code", "known_error": "In our tests on over 100 crystals, our DFT code's and VASP's mean charges of an element differed by 0.01 e in the median, and by about 0.3 e at most, in perchlorates, where our DFT code's match a calculation with all the electrons."}, "notes": ["A Bader charge is not an oxidation state: in a salt it's usually smaller, and in an alloy it also counts how the atoms share the space.", "Our own script averages the atoms' charges, and gives any maximum of the density on a bond between two like atoms of a non-metal or metalloid to those atoms.", "Electrons between the atoms, as in an electride, count as an atom's unless the density has a maximum there.", "The values leave out spin–orbit coupling."], "values": {"mean_charges_e": {"Mg": 1.62, "Pd": -0.91, "Au": -1.27, "In": 0.55}, "mean_basin_volumes_Å3": {"Mg": 5.7, "Pd": 21.8, "Au": 25.3, "In": 17.1}}, "structure": {"cell": {"a": 6.541}, "sites": [["Mg", "4a", 0, 0, 0], ["Pd", "4c", 0.25, 0.25, 0.25], ["Au", "4d", 0.75, 0.75, 0.75], ["In", "4b", 0.5, 0.5, 0.5]], "relaxed_in": "r²SCAN", "starting_structure": "a calculated one from the Alexandria database"}, "ground_state": {"method": "r²SCAN", "program": "our DFT code", "energy_above_hull_meV_per_atom": 30, "magnetic_order": "none"}, "run_times": {"this_property": ["Our DFT code, r²SCAN single point with Bader charges (4 atoms, 15×15×15 k-mesh): 14 s on 4 vCPUs (AMD EPYC)."]}}